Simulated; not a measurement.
{"material": "amorphous SiO₂/largely crystalline HfO₂ with an oxide layer of 75% Be and 25% Tb", "family": "dipole layers between amorphous silica and largely crystalline hafnia", "design": {"dopant": "Be", "codopant": "Tb", "share": 25}, "added_cations_1e14_per_cm2": {"Be": 5.44, "Tb": 1.81}, "method": "Learned potentials made this structure. NEP89 quenched the two films, and PET-MAD relaxed them, and then, with every mass set to 25 u, melted the middle of the stack at 5000 K, held it at 3200 K for 4.5 ps, cooled it to 1400 K in 9 ps and then to 100 K, and relaxed it. r²SCAN in our DFT code at 500 eV (PAW, Γ point, dipole correction) then relaxed it for up to 12 steps, towards 0.12 eV/Å. Atoms tagged 0 stayed where the potentials put them, and those tagged 2 moved as one body. The undoped stacks' and crystalline oxides' values were calculated beforehand in our DFT code, with the same PAW files. A threshold shift is the vacuum step of a blank, which is the same stack with a layer of HfO₂, less this stack's. The learned potential is poor for open 4f shells, so it melted Y in place of Tb, and only the DFT relaxation tells the two apart. There Tb is trivalent, with its 4f electrons held in the core, so their levels are left out of the gap.", "check_against_measurements": "This method missed its check: for six elements, differences between mean shifts were 0.32 V off, where 0.25 was allowed and predicting no change gives 0.44. That supports a large change's direction, and not its size. The other quantities are unchecked. No measured shift was compared for Be. No measured shift was compared for Tb.", "limits": "There is no silicon channel, gate metal or fixed charge, and the layer was put at the interface by hand. The potentials have no explicit long-range electrostatics. PET-MAD's energies favour large dipoles more than r²SCAN's do, so it probably exaggerates differences between layers. The slab's free faces can set its gap. The melt's height is fixed by an assumed volume for each oxide, which the added thickness mostly repeats.", "note": "This is one small glass. Its step scatters from glass to glass by 0.6 to 1.2 V, depending on the layer, so only the mean of many is a prediction. A state's shares are as our DFT code divides it among the atoms, and another division would give other shares.", "caution": "Some of these results are doubtful; see the notes after them.", "zero_of_the_shifts": "The blank only adds HfO₂ to HfO₂, which should shift nothing, yet its vacuum step lies 0.26 ± 0.05 V from that of the stack with no layer, for an unknown cause. So the zero of these shifts is unsure by about that much, and those from the blank were mostly more negative than the measured ones. This layer's mean shift is negative from the blank and positive from the stack with no layer, so the calculation doesn't show which way it moves a threshold.", "threshold_shift_of_all_cells_V": {"mean": -0.131, "standard_error": 0.073, "cells": 128, "mean_from_the_stack_with_no_layer": 0.133}, "r2SCAN": {"vacuum_step_hafnia_less_silica_eV": -0.809, "slab_gap_eV": 4.598, "highest_filled_state_shares": {"O": 0.95, "Si": 0.0, "Hf": 0.05, "Be": 0.0, "Tb": 0.0}, "lowest_empty_state_shares": {"O": 0.41, "Si": 0.0, "Hf": 0.57, "Be": 0.0, "Tb": 0.02}, "threshold_shift_V": -1.19, "largest_force_left_eV_per_angstrom": 0.431, "dopants": {"Be": {"effective_coordination_number": 2.9, "oxygen_bond_angstrom": 1.563, "share_of_its_oxygens_on_Si": 0.69, "share_of_its_oxygens_on_Hf": 0.38}, "Tb": {"effective_coordination_number": 5.17, "oxygen_bond_angstrom": 2.279, "share_of_its_oxygens_on_Si": 0.44, "share_of_its_oxygens_on_Hf": 0.67}}, "Si_O_Si_bridges": 42, "oxygens_on_one_Si": 12, "O_O_bonds": 0}, "HSE06_on_that_structure": {"vacuum_step_hafnia_less_silica_eV": -0.879, "slab_gap_eV": 5.696}, "structure_from_the_learned_potentials": {"cell_angstrom": [10.5, 10.5, 28.0], "elements": "O O O O Si O O Si O O O Si O O Si O O Si O O O O O O O O O O Si O Si O Si O O Si O Si O O O O Si O Si O O Si O O Si Si Si O O Si O O O O O Si Si O Si Si O Si Si Si O O O O O O O O O O O Hf Hf O Hf Hf O O O O O O O O O O O O O Hf O Hf O Hf O O O Hf O O O O Hf O O O O O Hf O Hf O Hf Hf Hf Hf Hf Hf Hf Hf O O O Hf Hf O O Hf O O O Hf O Hf O Be O Be O Be Tb O Be O O O Be Tb O Be O", "tags": "10111101010011110011001101001001100010001001010101010111000000010100100111211111222121211122212122222212121112221111221211211111212212222222111211111111111111111", "positions_angstrom": [[0.98, 1.683, 10.157], [8.316, 8.392, 5.528], [4.632, 3.696, 11.83], [2.896, 8.296, 13.312], [0.529, 2.989, 11.007], [8.692, 4.856, 12.621], [6.318, 6.711, 5.35], [3.561, 2.444, 11.625], [1.421, 1.264, 5.603], [6.24, 0.494, 10.684], [6.534, 1.057, 6.028], [5.37, 5.598, 6.041], [4.025, 9.573, 10.242], [4.254, 5.354, 9.841], [8.262, 8.302, 13.504], [10.292, 2.795, 12.426], [9.181, 1.003, 5.67], [1.27, 0.757, 8.9], [7.5, 9.696, 12.699], [7.849, 2.607, 11.604], [0.269, 9.429, 5.804], [5.67, 9.144, 5.836], [8.276, 7.351, 12.226], [3.235, 7.615, 8.693], [2.613, 5.385, 7.644], [6.509, 5.543, 11.297], [7.86, 4.992, 8.206], [8.038, 2.604, 7.386], [4.942, 5.216, 11.312], [3.978, 0.631, 5.804], [2.709, 4.539, 6.26], [8.883, 6.058, 10.19], [2.72, 8.684, 9.794], [3.137, 3.019, 6.557], [5.168, 0.045, 8.102], [8.206, 8.943, 8.428], [1.508, 9.72, 9.459], [0.126, 0.5, 6.187], [1.202, 4.577, 5.668], [2.591, 0.856, 7.974], [2.1, 3.389, 11.616], [9.595, 8.329, 7.85], [6.825, 8.054, 6.111], [4.254, 6.368, 12.285], [2.78, 1.459, 6.472], [7.008, 0.192, 18.478], [8.992, 4.563, 5.866], [8.077, 5.917, 11.585], [10.44, 6.802, 5.876], [4.03, 1.724, 10.198], [10.389, 5.257, 6.349], [2.697, 7.029, 12.32], [3.793, 6.082, 8.485], [1.699, 5.863, 12.756], [10.056, 3.83, 10.017], [6.594, 0.064, 13.839], [3.939, 5.173, 5.372], [8.042, 10.459, 7.863], [7.034, 8.044, 7.74], [0.086, 0.824, 7.799], [4.993, 6.322, 7.442], [9.786, 8.22, 6.234], [7.77, 4.099, 6.856], [8.036, 9.044, 10.009], [9.235, 4.966, 9.075], [4.866, 0.361, 9.723], [6.305, 4.276, 6.198], [5.329, 0.082, 6.479], [8.733, 3.236, 12.799], [7.97, 1.132, 6.751], [10.423, 5.112, 7.983], [2.197, 7.689, 10.946], [1.7, 7.004, 18.782], [9.712, 3.578, 18.954], [5.594, 7.052, 22.596], [6.994, 7.037, 18.827], [4.461, 3.502, 18.955], [7.025, 3.554, 18.766], [4.48, 10.481, 18.824], [2.873, 6.867, 15.35], [8.357, 1.801, 20.834], [1.637, 8.798, 22.223], [4.223, 0.049, 21.123], [7.58, 0.308, 15.132], [9.471, 3.551, 21.123], [5.871, 5.301, 18.518], [5.635, 5.296, 20.64], [4.435, 5.269, 17.09], [6.321, 1.52, 13.267], [2.504, 4.148, 14.563], [8.036, 7.047, 22.649], [2.785, 0.049, 22.647], [3.108, 5.299, 20.835], [1.918, 1.858, 16.958], [0.344, 7.051, 22.595], [1.741, 3.547, 18.788], [5.594, 3.548, 22.598], [0.387, 8.797, 20.638], [2.785, 3.548, 22.65], [1.636, 5.298, 22.222], [8.036, 0.048, 22.647], [6.889, 8.798, 22.224], [9.834, 8.809, 16.932], [1.637, 1.796, 22.223], [9.693, 7.073, 18.971], [0.385, 5.299, 20.636], [9.694, 10.488, 18.931], [0.606, 8.824, 18.542], [2.012, 8.766, 17.0], [3.108, 1.8, 20.834], [8.359, 8.798, 20.834], [8.356, 5.3, 20.833], [8.419, 7.032, 17.382], [4.413, 1.826, 16.951], [2.756, 10.386, 15.089], [4.502, 7.086, 18.998], [8.036, 3.55, 22.65], [5.635, 1.791, 20.641], [3.188, 6.996, 17.407], [0.384, 1.79, 20.639], [3.16, 3.502, 17.331], [7.329, 8.724, 17.039], [6.888, 1.797, 22.225], [5.848, 8.81, 18.463], [3.088, 0.175, 17.126], [0.58, 5.269, 18.518], [0.537, 1.794, 18.495], [8.442, 3.647, 17.291], [4.222, 3.55, 21.127], [5.84, 1.864, 18.39], [2.785, 7.048, 22.648], [5.636, 8.796, 20.64], [1.714, 0.076, 18.685], [9.473, 0.05, 21.121], [6.888, 5.298, 22.225], [3.108, 8.799, 20.833], [0.345, 3.551, 22.592], [4.223, 7.051, 21.124], [5.595, 0.05, 22.596], [0.344, 0.049, 22.595], [9.569, 1.79, 17.061], [8.49, 10.449, 17.128], [7.054, 2.287, 16.595], [9.473, 7.049, 21.121], [1.947, 5.21, 16.912], [6.68, 1.727, 11.782], [7.042, 7.86, 14.469], [2.062, 4.428, 13.153], [8.423, 2.909, 14.356], [2.348, 5.392, 15.361], [1.332, 8.662, 14.842], [9.721, 8.605, 14.082], [3.691, 0.349, 13.907], [9.735, 5.343, 17.001], [4.618, 8.508, 16.81], [3.471, 1.377, 12.793], [7.307, 9.828, 11.028], [4.844, 7.865, 14.61], [5.102, 9.966, 14.087], [7.483, 1.967, 15.098], [7.253, 5.364, 16.957]]}, "structure_after_r2SCAN": {"cell_angstrom": [10.5, 10.5, 28.0], "elements": "O O O O Si O O Si O O O Si O O Si O O Si O O O O O O O O O O Si O Si O Si O O Si O Si O O O O Si O Si O O Si O O Si Si Si O O Si O O O O O Si Si O Si Si O Si Si Si O O O O O O O O O O O Hf Hf O Hf Hf O O O O O O O O O O O O O Hf O Hf O Hf O O O Hf O O O O Hf O O O O O Hf O Hf O Hf Hf Hf Hf Hf Hf Hf Hf O O O Hf Hf O O Hf O O O Hf O Hf O Be O Be O Be Tb O Be O O O Be Tb O Be O", "tags": "10111101010011110011001101001001100010001001010101010111000000010100100111211111222121211122212122222212121112221111221211211111212212222222111211111111111111111", "positions_angstrom": [[0.896, 1.644, 10.168], [8.316, 8.392, 5.528], [4.481, 3.638, 11.812], [2.958, 8.28, 13.092], [0.393, 2.934, 11.014], [8.623, 4.892, 12.528], [6.318, 6.711, 5.35], [3.415, 2.424, 11.524], [1.421, 1.264, 5.603], [6.16, 0.525, 10.586], [6.534, 1.057, 6.028], [5.37, 5.598, 6.041], [3.969, 9.591, 10.225], [4.145, 5.241, 9.788], [7.898, 8.188, 13.329], [10.125, 2.77, 12.429], [9.181, 1.003, 5.67], [1.27, 0.757, 8.9], [7.064, 9.556, 12.56], [7.734, 2.607, 11.528], [0.269, 9.429, 5.804], [5.67, 9.144, 5.836], [7.659, 7.259, 12.058], [3.287, 7.635, 8.656], [2.613, 5.385, 7.644], [6.458, 5.228, 11.047], [7.86, 4.992, 8.206], [8.038, 2.604, 7.386], [4.881, 5.1, 11.222], [3.978, 0.631, 5.804], [2.709, 4.539, 6.26], [8.869, 6.08, 10.172], [2.698, 8.67, 9.748], [3.137, 3.019, 6.557], [5.168, 0.045, 8.102], [8.206, 8.943, 8.428], [1.49, 9.712, 9.435], [0.126, 0.5, 6.187], [1.202, 4.577, 5.668], [2.591, 0.856, 7.974], [1.952, 3.368, 11.583], [9.595, 8.329, 7.85], [6.825, 8.054, 6.111], [4.274, 6.296, 12.16], [2.78, 1.459, 6.472], [5.995, 0.322, 18.152], [8.992, 4.563, 5.866], [7.908, 5.843, 11.45], [10.44, 6.802, 5.876], [3.932, 1.754, 10.095], [10.389, 5.257, 6.349], [2.737, 6.965, 12.182], [3.793, 6.082, 8.485], [1.717, 5.804, 12.602], [9.973, 3.796, 10.006], [6.211, 0.034, 13.61], [3.939, 5.173, 5.372], [8.042, 10.459, 7.863], [7.034, 8.044, 7.74], [0.086, 0.824, 7.799], [4.993, 6.322, 7.442], [9.786, 8.22, 6.234], [7.77, 4.099, 6.856], [8.012, 9.055, 10.002], [9.235, 4.966, 9.075], [4.778, 0.38, 9.67], [6.305, 4.276, 6.198], [5.329, 0.082, 6.479], [8.555, 3.278, 12.742], [7.97, 1.132, 6.751], [10.423, 5.112, 7.983], [2.148, 7.613, 10.83], [0.687, 7.162, 18.387], [8.71, 3.756, 18.466], [4.58, 7.192, 22.126], [6.004, 7.194, 18.258], [3.479, 3.629, 18.458], [6.05, 3.68, 18.221], [3.467, 10.653, 18.417], [2.239, 6.974, 14.981], [7.342, 1.94, 20.364], [0.622, 8.937, 21.752], [3.208, 0.189, 20.653], [7.264, 0.366, 14.776], [8.456, 3.69, 20.653], [4.903, 5.43, 18.048], [4.62, 5.435, 20.17], [3.458, 5.459, 16.671], [6.032, 1.539, 13.074], [2.014, 4.128, 14.548], [7.022, 7.186, 22.178], [1.77, 0.188, 22.177], [2.093, 5.439, 20.365], [0.967, 1.932, 16.476], [-0.671, 7.19, 22.124], [0.743, 3.707, 18.221], [4.58, 3.688, 22.128], [-0.628, 8.936, 20.167], [1.77, 3.688, 22.18], [0.622, 5.438, 21.752], [7.021, 0.188, 22.176], [5.874, 8.937, 21.754], [8.695, 8.949, 16.565], [0.622, 1.936, 21.752], [8.674, 7.18, 18.46], [-0.63, 5.439, 20.166], [8.722, 10.624, 18.526], [-0.434, 8.93, 18.068], [0.965, 8.865, 16.469], [2.093, 1.939, 20.364], [7.344, 8.937, 20.363], [7.342, 5.439, 20.362], [7.407, 7.192, 16.759], [3.468, 1.935, 16.49], [2.223, 10.473, 14.688], [3.515, 7.223, 18.574], [7.021, 3.69, 22.18], [4.62, 1.93, 20.17], [2.179, 7.154, 17.051], [-0.63, 1.929, 20.168], [2.179, 3.603, 16.744], [6.136, 8.933, 16.487], [5.873, 1.936, 21.754], [4.861, 8.978, 18.08], [2.162, 0.269, 16.744], [-0.456, 5.428, 18.027], [-0.394, 1.937, 18.047], [7.484, 3.767, 16.751], [3.207, 3.689, 20.656], [4.852, 2.015, 17.95], [1.77, 7.188, 22.178], [4.621, 8.936, 20.17], [0.716, 0.164, 18.22], [8.458, 0.189, 20.651], [5.873, 5.438, 21.754], [2.093, 8.938, 20.363], [-0.67, 3.69, 22.122], [3.208, 7.19, 20.653], [4.58, 0.189, 22.126], [-0.671, 0.188, 22.124], [8.623, 1.912, 16.699], [7.504, 10.619, 16.824], [6.168, 2.273, 16.07], [8.458, 7.189, 20.651], [0.936, 5.459, 16.432], [6.546, 1.748, 11.629], [6.923, 7.651, 14.5], [1.888, 4.355, 13.049], [7.978, 3.043, 14.234], [1.669, 5.547, 15.032], [0.994, 8.722, 14.252], [9.405, 8.536, 13.636], [3.364, 0.293, 13.722], [8.71, 5.48, 16.486], [3.549, 8.744, 16.516], [3.261, 1.311, 12.61], [7.135, 9.785, 10.936], [4.539, 7.873, 14.732], [4.761, 9.96, 13.972], [6.867, 2.026, 14.639], [6.202, 5.491, 16.398]]}, "notes_on_the_results": {"known_limit": "Where our DFT code holds a lanthanide's 4f shell in the core, it uses pslibrary's PAW files with an added f projector. That projector was set by agreement with VASP, so a repeat in VASP isn't wholly independent. "}, "run_times": ["melt and quench of 2 cells with the learned potential PET-MAD, 64 runs (161 atoms): 2,638 to 6,477 s each on 4 vCPUs (AMD EPYC, Intel Xeon).", "r²SCAN relaxation in our DFT code, 128 runs (161 atoms): 132 to 972 s each on 16 vCPUs (AMD EPYC, Intel Xeon).", "HSE06 single point in our DFT code, 4 runs (161 atoms): 801 to 875 s each on 16 vCPUs (AMD EPYC, Intel Xeon)."]}